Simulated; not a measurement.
{"material": "amorphous SiO₂/largely crystalline HfO₂ with an oxide layer of 75% Ag and 25% Be", "family": "dipole layers between amorphous silica and largely crystalline hafnia", "design": {"dopant": "Be", "codopant": "Ag", "share": 75}, "added_cations_1e14_per_cm2": {"Ag": 5.44, "Be": 1.81}, "method": "Learned potentials made this structure. NEP89 quenched the two films, and PET-MAD relaxed them, and then, with every mass set to 25 u, melted the middle of the stack at 5000 K, held it at 3200 K for 4.5 ps, cooled it to 1400 K in 9 ps and then to 100 K, and relaxed it. r²SCAN at 500 eV (PAW, Γ point, dipole correction) then relaxed it for up to 12 steps, towards 0.12 eV/Å. Atoms tagged 0 stayed where the potentials put them, and those tagged 2 moved as one body. The undoped stacks' and crystalline oxides' values were calculated beforehand in the DFT code, with the same PAW files. A threshold shift is the vacuum step of a blank, which is the same stack with a layer of HfO₂, less this stack's.", "check_against_measurements": "This method missed its check: for six elements, differences between mean shifts were 0.32 V off, where 0.25 was allowed and predicting no change gives 0.44. That supports a large change's direction, and not its size. The other quantities are unchecked. No measured shift was compared for Ag. No measured shift was compared for Be.", "limits": "There is no silicon channel, gate metal or fixed charge, and the layer was put at the interface by hand. The potentials have no explicit long-range electrostatics. PET-MAD's energies favour large dipoles more than r²SCAN's do, so it probably exaggerates differences between layers. The slab's free faces can set its gap. The melt's height is fixed by an assumed volume for each oxide, which the added thickness mostly repeats.", "note": "This is one small glass. Its step scatters from glass to glass by 0.6 to 1.2 V, depending on the layer, so only the mean of many is a prediction. A state's shares are as the DFT code divides it among the atoms, and another division would give other shares.", "zero_of_the_shifts": "The blank only adds HfO₂ to HfO₂, which should shift nothing, yet its vacuum step lies 0.26 ± 0.05 V from that of the stack with no layer, for an unknown cause. So the zero of these shifts is unsure by about that much, and those from the blank were mostly more negative than the measured ones.", "threshold_shift_of_all_cells_V": {"mean": -0.872, "standard_error": 0.078, "cells": 122, "mean_from_the_stack_with_no_layer": -0.612}, "r2SCAN": {"vacuum_step_hafnia_less_silica_eV": -0.655, "slab_gap_eV": 2.599, "highest_filled_state_shares": {"O": 0.44, "Si": 0.01, "Hf": 0.02, "Ag": 0.53, "Be": 0.0}, "lowest_empty_state_shares": {"O": 0.41, "Si": 0.02, "Hf": 0.05, "Ag": 0.5, "Be": 0.02}, "threshold_shift_V": -0.76, "largest_force_left_eV_per_angstrom": 0.091, "dopants": {"Ag": {"effective_coordination_number": 2.48, "oxygen_bond_angstrom": 2.234, "share_of_its_oxygens_on_Si": 0.38, "share_of_its_oxygens_on_Hf": 0.69}, "Be": {"effective_coordination_number": 2.96, "oxygen_bond_angstrom": 1.536, "share_of_its_oxygens_on_Si": 0.67, "share_of_its_oxygens_on_Hf": 0.5}}, "Si_O_Si_bridges": 43, "oxygens_on_one_Si": 10, "O_O_bonds": 0}, "structure_from_the_learned_potentials": {"cell_angstrom": [10.5, 10.5, 28.0], "elements": "O O O O O Si Si O Si Si Si O Si Si O O O Si O Si Si O O Si Si Si O O O O O Si O O O O O O O O Si O O O Si O O O O O O O O Si O O O Si Si O Si Si Si O Si O Si O O O O O Hf O O O Hf O Hf O O O O O O O Hf O O O Hf Hf O O O O Hf O O O O O O Hf Hf O Hf O Hf O O Hf O O Hf Hf O O Hf O Hf O Hf O Hf O Hf O O Hf O Hf O O Hf O O O O O O O Hf Hf Ag Be O O Ag Ag Ag Ag Be Ag O O O", "tags": "1010110000001111001011010011000100110011101000010101110010110100101101102112222212121122122122212121111111122221112221122112111222121212212112111111111111111", "positions_angstrom": [[9.431, 7.327, 9.712], [6.463, 9.793, 5.109], [7.513, 6.806, 14.316], [7.145, 3.904, 5.49], [8.752, 6.309, 12.009], [9.266, 0.807, 8.83], [5.062, 9.721, 5.947], [4.737, 3.018, 6.033], [2.286, 0.317, 6.026], [1.471, 7.931, 7.296], [6.609, 5.971, 8.382], [3.157, 4.156, 7.763], [8.557, 9.964, 15.956], [8.672, 6.097, 10.405], [1.232, 8.213, 8.887], [4.587, 7.169, 10.539], [5.326, 6.929, 8.008], [5.747, 4.28, 6.225], [2.442, 7.318, 12.068], [3.699, 2.698, 7.223], [10.471, 8.548, 9.849], [2.629, 3.078, 9.998], [3.79, 0.089, 5.391], [5.207, 4.292, 12.031], [8.681, 3.822, 6.058], [6.807, 9.943, 8.376], [9.754, 9.958, 9.54], [4.747, 9.437, 11.686], [4.597, 8.189, 5.837], [6.177, 4.528, 7.775], [0.676, 4.201, 8.402], [4.129, 2.394, 10.037], [8.748, 3.639, 7.678], [8.982, 10.395, 5.17], [7.156, 10.184, 15.198], [7.1, 6.03, 9.911], [1.889, 9.407, 6.738], [8.011, 6.479, 7.661], [9.757, 2.156, 9.583], [7.625, 0.775, 8.83], [2.178, 4.326, 9.043], [4.516, 2.015, 8.442], [5.171, 3.298, 13.327], [9.978, 0.842, 7.386], [9.97, 1.032, 5.77], [5.452, 10.163, 7.486], [8.366, 7.775, 5.347], [4.016, 1.266, 11.19], [2.732, 6.909, 7.043], [0.454, 8.688, 11.367], [0.962, 0.732, 5.162], [4.428, 0.399, 13.863], [5.237, 3.465, 10.629], [3.305, 6.354, 11.111], [9.45, 2.54, 5.411], [2.49, 1.681, 6.9], [6.715, 7.877, 12.023], [7.912, 9.303, 5.688], [5.633, 8.361, 10.932], [6.411, 9.034, 9.664], [9.066, 6.73, 6.402], [7.316, 6.562, 12.759], [4.341, 6.862, 6.698], [4.889, 5.607, 5.793], [3.903, 0.116, 12.365], [9.337, 5.275, 5.72], [9.749, 3.646, 8.94], [9.729, 3.756, 17.3], [0.046, 7.358, 6.732], [2.437, 5.696, 9.881], [9.305, 4.657, 10.101], [7.828, 9.237, 7.322], [9.535, 9.405, 21.351], [0.647, 2.315, 15.734], [7.488, 3.948, 14.652], [0.148, 0.655, 21.072], [6.867, 7.654, 22.442], [5.716, 2.404, 22.881], [4.276, 2.403, 21.362], [2.907, 9.396, 22.824], [5.085, 5.524, 15.197], [0.463, 5.905, 22.887], [1.229, 0.068, 17.968], [5.716, 5.908, 22.881], [6.876, 4.143, 17.345], [9.434, 2.195, 19.247], [6.868, 4.155, 22.447], [2.906, 5.899, 22.835], [3.955, 9.42, 19.187], [0.149, 4.153, 21.075], [9.533, 2.405, 21.354], [5.077, 7.916, 18.286], [2.87, 0.653, 20.876], [5.396, 4.153, 21.065], [2.907, 2.395, 22.84], [8.668, 8.564, 16.803], [9.534, 5.905, 21.35], [4.182, 2.448, 19.236], [0.464, 2.402, 22.891], [9.851, 10.059, 14.983], [6.206, 0.597, 17.499], [3.828, 1.018, 16.924], [6.733, 6.799, 17.548], [5.215, 0.005, 15.729], [6.91, 5.598, 15.796], [3.817, 5.132, 12.061], [0.758, 4.486, 16.141], [5.397, 7.651, 21.056], [4.279, 5.901, 21.361], [2.873, 7.641, 20.876], [8.155, 2.408, 22.819], [8.27, 7.754, 18.635], [2.357, 10.109, 12.529], [4.746, 8.727, 16.546], [1.616, 7.65, 22.461], [1.614, 4.15, 22.467], [8.124, 4.155, 20.862], [6.679, 9.007, 18.956], [4.053, 3.897, 15.07], [8.123, 0.659, 20.862], [6.864, 0.655, 22.445], [4.162, 6.032, 19.129], [2.946, 0.684, 18.656], [8.155, 9.405, 22.812], [2.977, 4.291, 18.732], [4.002, 3.862, 17.073], [5.546, 2.503, 17.646], [2.871, 4.142, 20.883], [0.465, 9.402, 22.888], [4.28, 9.401, 21.353], [6.972, 2.368, 19.093], [1.616, 0.651, 22.463], [2.22, 4.327, 14.744], [0.152, 7.655, 21.067], [8.34, 3.952, 18.719], [5.716, 9.405, 22.875], [8.156, 5.908, 22.814], [9.23, 9.448, 19.277], [8.126, 7.652, 20.86], [1.654, 5.396, 17.699], [9.08, 5.904, 19.148], [5.394, 0.655, 21.06], [0.142, 1.695, 17.629], [7.71, 0.43, 18.846], [9.854, 9.205, 13.087], [6.364, 2.993, 14.373], [5.558, 2.339, 15.524], [6.427, 5.275, 12.327], [1.468, 0.821, 14.295], [0.062, 7.906, 15.567], [1.616, 7.246, 18.975], [9.205, 2.756, 14.857], [1.851, 8.751, 11.996], [0.979, 6.361, 13.437], [8.83, 0.67, 17.092], [1.745, 2.621, 18.464], [10.274, 5.813, 15.171]]}, "structure_after_r2SCAN": {"cell_angstrom": [10.5, 10.5, 28.0], "elements": "O O O O O Si Si O Si Si Si O Si Si O O O Si O Si Si O O Si Si Si O O O O O Si O O O O O O O O Si O O O Si O O O O O O O O Si O O O Si Si O Si Si Si O Si O Si O O O O O Hf O O O Hf O Hf O O O O O O O Hf O O O Hf Hf O O O O Hf O O O O O O Hf Hf O Hf O Hf O O Hf O O Hf Hf O O Hf O Hf O Hf O Hf O Hf O O Hf O Hf O O Hf O O O O O O O Hf Hf Ag Be O O Ag Ag Ag Ag Be Ag O O O", "tags": "1010110000001111001011010011000100110011101000010101110010110100101101102112222212121122122122212121111111122221112221122112111222121212212112111111111111111", "positions_angstrom": [[9.402, 7.312, 9.716], [6.463, 9.793, 5.109], [7.381, 6.764, 14.339], [7.145, 3.904, 5.49], [8.677, 6.303, 12.028], [9.259, 0.81, 8.828], [5.062, 9.721, 5.947], [4.737, 3.018, 6.033], [2.286, 0.317, 6.026], [1.471, 7.931, 7.296], [6.609, 5.971, 8.382], [3.157, 4.156, 7.763], [8.311, 9.851, 15.918], [8.646, 6.087, 10.426], [1.212, 8.216, 8.882], [4.585, 7.144, 10.501], [5.326, 6.929, 8.008], [5.747, 4.28, 6.225], [2.427, 7.337, 12.026], [3.699, 2.698, 7.223], [10.439, 8.534, 9.837], [2.603, 3.077, 9.984], [3.79, 0.089, 5.391], [5.13, 4.282, 12.028], [8.681, 3.822, 6.058], [6.807, 9.943, 8.376], [9.729, 9.948, 9.524], [4.655, 9.423, 11.606], [4.597, 8.189, 5.837], [6.177, 4.528, 7.775], [0.676, 4.201, 8.402], [4.105, 2.398, 10.026], [8.748, 3.639, 7.678], [8.982, 10.395, 5.17], [6.908, 10.075, 15.168], [7.085, 6.015, 9.91], [1.889, 9.407, 6.738], [8.011, 6.479, 7.661], [9.756, 2.157, 9.584], [7.619, 0.786, 8.814], [2.174, 4.33, 9.036], [4.516, 2.015, 8.442], [5.036, 3.246, 13.276], [9.978, 0.842, 7.386], [9.97, 1.032, 5.77], [5.452, 10.163, 7.486], [8.366, 7.775, 5.347], [3.982, 1.265, 11.16], [2.732, 6.909, 7.043], [0.4, 8.668, 11.357], [0.962, 0.732, 5.162], [4.324, 0.361, 13.806], [5.198, 3.482, 10.607], [3.288, 6.367, 11.08], [9.45, 2.54, 5.411], [2.49, 1.681, 6.9], [6.65, 7.88, 12.038], [7.912, 9.303, 5.688], [5.596, 8.358, 10.914], [6.419, 9.034, 9.667], [9.066, 6.73, 6.402], [7.234, 6.548, 12.77], [4.341, 6.862, 6.698], [4.889, 5.607, 5.793], [3.825, 0.101, 12.309], [9.337, 5.275, 5.72], [9.747, 3.651, 8.944], [9.483, 3.671, 17.218], [0.046, 7.358, 6.732], [2.422, 5.711, 9.848], [9.302, 4.656, 10.113], [7.828, 9.237, 7.322], [9.244, 9.331, 21.3], [0.365, 2.156, 15.659], [7.248, 3.908, 14.641], [-0.143, 0.581, 21.021], [6.576, 7.58, 22.391], [5.425, 2.331, 22.83], [3.985, 2.329, 21.311], [2.616, 9.322, 22.773], [4.847, 5.473, 15.138], [0.172, 5.831, 22.836], [0.964, -0.018, 17.958], [5.425, 5.834, 22.83], [6.63, 4.085, 17.302], [9.178, 2.114, 19.188], [6.577, 4.081, 22.396], [2.615, 5.826, 22.784], [3.683, 9.35, 19.136], [-0.142, 4.079, 21.024], [9.242, 2.331, 21.303], [4.798, 7.846, 18.247], [2.579, 0.579, 20.825], [5.105, 4.079, 21.015], [2.616, 2.321, 22.789], [8.407, 8.448, 16.758], [9.243, 5.831, 21.299], [3.915, 2.377, 19.185], [0.173, 2.328, 22.84], [9.595, 9.907, 14.934], [5.958, 0.53, 17.449], [3.582, 0.94, 16.875], [6.447, 6.721, 17.532], [4.982, -0.085, 15.708], [6.651, 5.541, 15.777], [3.747, 5.131, 12.034], [0.552, 4.312, 16.05], [5.106, 7.577, 21.005], [3.988, 5.827, 21.31], [2.582, 7.567, 20.825], [7.864, 2.335, 22.768], [7.994, 7.676, 18.601], [2.272, 10.118, 12.448], [4.484, 8.641, 16.498], [1.325, 7.576, 22.41], [1.323, 4.076, 22.416], [7.833, 4.081, 20.811], [6.401, 8.938, 18.907], [3.869, 3.796, 15.027], [7.832, 0.585, 20.811], [6.573, 0.582, 22.394], [3.88, 5.962, 19.08], [2.682, 0.612, 18.603], [7.864, 9.332, 22.761], [2.716, 4.216, 18.663], [3.779, 3.796, 17.021], [5.304, 2.432, 17.616], [2.58, 4.069, 20.832], [0.174, 9.329, 22.838], [3.99, 9.327, 21.302], [6.723, 2.299, 19.042], [1.325, 0.577, 22.412], [2.028, 4.091, 14.656], [-0.139, 7.582, 21.016], [8.102, 3.872, 18.655], [5.425, 9.331, 22.824], [7.865, 5.835, 22.763], [8.946, 9.373, 19.226], [7.835, 7.579, 20.809], [1.425, 5.294, 17.58], [8.806, 5.822, 19.093], [5.103, 0.581, 21.009], [-0.118, 1.589, 17.578], [7.448, 0.348, 18.801], [9.714, 9.325, 12.96], [6.168, 2.911, 14.355], [5.342, 2.265, 15.488], [6.345, 5.267, 12.325], [1.246, 0.772, 14.165], [-0.532, 7.62, 15.171], [1.384, 7.15, 18.905], [8.93, 2.662, 14.784], [1.796, 8.74, 11.972], [1.065, 6.205, 13.385], [8.58, 0.558, 17.042], [1.488, 2.554, 18.361], [10.12, 5.538, 14.928]]}, "run_times": ["melt and quench of 2 cells with the learned potential PET-MAD, 64 runs (157 atoms): 2,013 to 5,368 s each on 4 vCPUs (AMD EPYC, Intel Xeon).", "r²SCAN relaxation, 124 runs (157 atoms): 107 to 749 s each on 16 vCPUs (AMD EPYC, Intel Xeon).", "HSE06 single point, 4 runs (157 atoms): 592 to 692 s each on 16 vCPUs (AMD EPYC)."]}